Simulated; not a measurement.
{"formula": "Cd3SeF4", "space_group": "Cc", "property": "Bader charges", "method": {"name": "r²SCAN, with Bader's analysis of the density", "program": "our DFT code", "known_error": "In our tests on over 100 crystals, our DFT code's and VASP's mean charges of an element differed by 0.01 e in the median, and by about 0.3 e at most, in perchlorates, where our DFT code's match a calculation with all the electrons."}, "notes": ["Sites are numbered by element in the order of the structure's list, and are given only where an element's atoms differ by 0.05 e or more.", "A Bader charge is not an oxidation state: in a salt it's usually smaller, and in an alloy it also counts how the atoms share the space.", "Our own script averages the atoms' charges, and gives any maximum of the density on a bond between two like atoms of a non-metal or metalloid to those atoms.", "The remaining notes are on the crystal's structure and ground state.", "The gap of a halide in r²SCAN is typically 25 to 35% too narrow, by our tests."], "structure": {"cell": {"a": 13.137, "b": 5.58, "c": 8.118, "beta": 107.92}, "sites": [["Cd", "4a", 0, 0.0031, 0], ["Cd", "4a", 0.122, 0.4903, 0.255], ["Cd", "4a", 0.2936, 0.0428, 0.0971], ["Se", "4a", 0.3118, 0.2873, 0.3791], ["F", "4a", 0.0178, 0.1795, 0.2646], ["F", "4a", 0.1265, 0.285, 0.992], ["F", "4a", 0.1587, 0.1735, 0.6396], ["F", "4a", 0.4634, 0.1578, 0.1108]], "relaxed_in": "r²SCAN", "starting_structure": "a calculated one from the Alexandria database"}, "values": {"mean_charges_e": {"Cd": 1.29, "Se": -0.76, "F": -0.78}, "charges_of_unlike_sites_e": {"Cd1": 1.36, "Cd2": 1.36, "Cd3": 1.16}, "mean_basin_volumes_Å3": {"Cd": 16.8, "Se": 32.8, "F": 14.6}}, "ground_state": {"method": "r²SCAN", "program": "our DFT code", "energy_above_hull_meV_per_atom": 56, "magnetic_order": "none"}, "run_times": {"this_property": ["Our DFT code, r²SCAN single point with Bader charges (16 atoms, 162 k-points): 39 s on 16 vCPUs (Intel Xeon)."]}}